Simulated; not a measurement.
{"title": "Te in place of Si, by its depth in Si(001)-2×1, with its top layer of Sb", "sort": "surface segregation", "process": "epitaxy on Si from the vapour, or its doping, pretreatment or contamination", "equation": "Te (deep) + Si (shallow) → Te (shallow) + Si (deep)", "surface": "Si(001)-2×1, with its top layer of Sb: rows of dimers, eight to a cell. It is clean.", "series": [{"series": "surface segregation, as the dopant changes (crystal: Si; face: (001)-2×1; cover: none; top layers: with its top layer of Sb; where the dopant replaces only Si, whose outermost layer is the buried second one)", "what_changes": "the dopant", "here": "Te"}, {"series": "surface segregation, as the top layers change (dopant: Te; crystal: Si; face: (001)-2×1; cover: none)", "what_changes": "the top layers", "here": "with its top layer of Sb, where the dopant replaces only Si, whose outermost layer is the buried second one"}], "method": {"slab": "The slab has 14 atomic layers, and was built at the bulk's r²SCAN+rVV10 lattice constants. Its lowest two layers are held, as is the underside's ending of H. The top's reconstruction and cover were chosen, and weren't tested against others. The dopant was relaxed from the lattice's sites, and from those with four neighbours in the lattice also with one bond stretched. No other form, such as an interstitial, was searched for. For this record DFT relaxed all but the 64 held atoms of the slab's 256 (Si₂₀₇Sb₁₆H₃₂Te), in a periodic cell of 15.37 by 15.37 Å at 90° (2.36 nm²) that is 32.5 Å high.", "dft": "Plane-wave PAW DFT in our DFT code, with a cutoff of 510 eV (around which the plane waves fade out), the single k-point (0.25, 0.25), Gaussian smearing of 0.02 eV and a dipole correction. Structures were converged on r²SCAN+rVV10's own forces, to 0.03 eV/Å unless a doubt says otherwise, by our optimiser, in which a learned potential only chooses the next point. Each energy is then a single point with a search for lower electronic states, magnetic ones included. The values in HSE06-D3(BJ), rev-vdW-DF2 and RPBE are such single points on r²SCAN+rVV10's structures, and not those methods' own minima or saddles. RPBE has no dispersion term, so can put a state that dispersion binds, as it does a large adsorbed molecule, far too high. The values on a finer k-mesh are single points on the same structures. VASP 6.6.1 repeated r²SCAN+rVV10's single points, with its own PAW datasets and a cutoff of 600 eV.", "search": "Each slab was relaxed by DFT from the built lattice, with no search for rebuilt forms, so a lower form may exist."}, "known_errors": ["This sort of step missed our check against measurements. Against 6 measured segregation enthalpies on Si(001) and Ge(001), r²SCAN+rVV10 was off by 0.29 eV on average (53% of their mean size), and too low in 4. On the same structures the error was 0.30 eV (53%) in HSE06-D3(BJ), 0.26 eV (47%) in rev-vdW-DF2, 0.28 eV (51%) in RPBE. Of 9 differences over 0.3 eV between those cases, r²SCAN+rVV10 had the right sign in 8, and was off by 0.39 eV (72%) on average. The references are all one laboratory's, from growth that may not have reached equilibrium, and no compound was checked.", "On our structures, mostly of non-metals, VASP's single points repeated 133 of r²SCAN+rVV10's barriers to 0.008 eV on average (1% of their mean size), and 159 reaction energies to 0.012 eV (1%). A finer k-mesh moved such values by under 0.01 eV on average (under 1%), and by 0.17 eV at most.", "Segregation energies can depend more on the k-mesh than that average, where the dopant gives a carrier. A dopant can also give its carrier to the surface's own states, and its energy then needn't have levelled off by the deep reference's layer.", "Energies are electronic ones, extrapolated to no smearing, with no zero-point, thermal or entropy terms and no spin–orbit coupling. They hold for this slab and coverage, and the slab's size wasn't varied for this case."], "doubts": ["Some of these results are doubtful; see the notes after them."], "values": [{"quantity": "segregation energy to the second atomic layer", "definition": "The neutral slab's energy with the Te atom there, less that with it in the ninth atomic layer, so it's negative where the shallower site is favoured. There is one Te atom to 236 Å² of the face, so neither state is the dilute bulk's.", "eV": {"r²SCAN+rVV10": -0.78, "HSE06-D3(BJ)": -0.81, "rev-vdW-DF2": -0.79, "RPBE": -0.82, "r²SCAN+rVV10 on a finer k-mesh": -0.74, "r²SCAN+rVV10 in VASP": -0.79}, "agreement": "The slab's 3 methods with dispersion agree on the sign, and span 0.03 eV, or 4% of r²SCAN+rVV10's value. RPBE, without dispersion, has the same sign as r²SCAN+rVV10."}, {"quantity": "segregation energy to the third atomic layer (between the dimer rows)", "definition": "As for the value before, at this site.", "eV": {"r²SCAN+rVV10": -0.03, "HSE06-D3(BJ)": 0.0, "rev-vdW-DF2": -0.08, "RPBE": -0.1, "r²SCAN+rVV10 on a finer k-mesh": 0.0, "r²SCAN+rVV10 in VASP": -0.04}, "agreement": "The slab's 3 methods with dispersion span 0.08 eV."}, {"quantity": "segregation energy to the third atomic layer (under a dimer row)", "definition": "As for the value before, at this site.", "eV": {"r²SCAN+rVV10": -0.24, "HSE06-D3(BJ)": -0.38, "rev-vdW-DF2": -0.27, "RPBE": -0.28, "r²SCAN+rVV10 on a finer k-mesh": -0.2, "r²SCAN+rVV10 in VASP": -0.24}, "agreement": "The slab's 3 methods with dispersion agree on the sign, and span 0.14 eV, or 58% of r²SCAN+rVV10's value. RPBE, without dispersion, has the same sign as r²SCAN+rVV10."}, {"quantity": "segregation energy to the fourth atomic layer (between the dimer rows)", "definition": "As for the value before, at this site.", "eV": {"r²SCAN+rVV10": -0.12, "HSE06-D3(BJ)": -0.26, "rev-vdW-DF2": -0.12, "RPBE": -0.12, "r²SCAN+rVV10 on a finer k-mesh": -0.08, "r²SCAN+rVV10 in VASP": -0.12}, "agreement": "The slab's 3 methods with dispersion agree on the sign, and span 0.14 eV, or 117% of r²SCAN+rVV10's value. RPBE, without dispersion, has the same sign as r²SCAN+rVV10."}, {"quantity": "segregation energy to the fourth atomic layer (under a dimer row)", "definition": "As for the value before, at this site.", "eV": {"r²SCAN+rVV10": 0.23, "HSE06-D3(BJ)": 0.16, "rev-vdW-DF2": 0.23, "RPBE": 0.27, "r²SCAN+rVV10 on a finer k-mesh": 0.17, "r²SCAN+rVV10 in VASP": 0.23}, "agreement": "The slab's 3 methods with dispersion agree on the sign, and span 0.07 eV, or 30% of r²SCAN+rVV10's value. RPBE, without dispersion, has the same sign as r²SCAN+rVV10."}, {"quantity": "segregation energy to the sixth atomic layer", "definition": "As for the value before, at this site.", "eV": {"r²SCAN+rVV10": -0.04, "HSE06-D3(BJ)": -0.04, "rev-vdW-DF2": -0.05, "RPBE": -0.05, "r²SCAN+rVV10 on a finer k-mesh": -0.03, "r²SCAN+rVV10 in VASP": -0.04}, "agreement": "The slab's 3 methods with dispersion agree on the sign, and span 0.01 eV. RPBE, without dispersion, has the same sign as r²SCAN+rVV10."}], "notes": ["HSE06-D3(BJ)'s values are less sure, since the program warned of the state “Te in the third atomic layer (between the dimer rows)”, the state “Te in the fourth atomic layer (between the dimer rows)”, the state “Te in the fourth atomic layer (under a dimer row)”, the state “Te in the sixth atomic layer” and the state “Te in the ninth atomic layer” (gap may close, dispersion reference change)."], "states": {"about": "All of these are r²SCAN+rVV10's, unless a key names another method. An atom's number is its place in the cell, and a bonded neighbour is any atom within about 1.3 times the sum of the covalent radii, which at a saddle can be a mere contact. Bader's charges are left out where their basins were doubtful, and on a slab with covalent bonds between like atoms, where their signs can mislead. Löwdin's are on another scale, and are too positive by the electrons that their orbitals miss, as their mean shows. A slab's gap and edges are those of the whole thin slab at its k-points, surface states and underside included, so they aren't the material's own. Those points omit Γ, so they can overstate even the slab's gap, and serve only to compare states. The dipole is the whole cell's, and is positive where its positive end is on top.", "each": [{"state": "Te in the second atomic layer", "formula": "Si₂₀₇Sb₁₆H₃₂Te", "forms_relaxed_by_dft": 5, "bonded_neighbours_Å": {"Te23": "Si39 2.61, Si38 2.64, Sb11 2.85, Sb7 3.23"}, "loewdin_charges_e": {"Te23": 0.27, "mean of all atoms": 0.04}, "gap_eV": {"r²SCAN+rVV10": 0.57, "HSE06-D3(BJ)": 0.81}, "band_edges_from_the_vacuum_eV": {"r²SCAN+rVV10": {"highest_filled": -4.56, "lowest_empty": -3.98}, "HSE06-D3(BJ)": {"highest_filled": -4.61, "lowest_empty": -3.79}}, "dipole_e_Å": -0.22, "positions_Å": "Sb7 8.75 3.35 25.56; Sb11 8.26 7.76 25.09; Te23 7.61 5.52 23.45; Si38 5.57 5.84 21.80; Si39 9.64 5.72 21.83"}, {"state": "Te in the third atomic layer (between the dimer rows)", "formula": "Si₂₀₇Sb₁₆H₃₂Te", "forms_relaxed_by_dft": 3, "bonded_neighbours_Å": {"Te38": "Si54 2.67, Si58 2.68, Si22 2.70, Si23 2.75"}, "loewdin_charges_e": {"Te38": 0.31, "mean of all atoms": 0.04}, "gap_eV": {"r²SCAN+rVV10": 0.25, "HSE06-D3(BJ)": 0.39}, "band_edges_from_the_vacuum_eV": {"r²SCAN+rVV10": {"highest_filled": -4.2, "lowest_empty": -3.95}, "HSE06-D3(BJ)": {"highest_filled": -4.15, "lowest_empty": -3.76}}, "dipole_e_Å": -0.14, "positions_Å": "Si22 3.44 5.77 23.50; Si23 8.11 5.74 23.58; Te38 5.77 5.77 22.13; Si54 5.76 3.65 20.51; Si58 5.75 7.89 20.49"}, {"state": "Te in the third atomic layer (under a dimer row)", "formula": "Si₂₀₇Sb₁₆H₃₂Te", "forms_relaxed_by_dft": 3, "bonded_neighbours_Å": {"Te39": "Si59 2.57, Si55 2.57, Si24 2.58"}, "loewdin_charges_e": {"Te39": 0.31, "mean of all atoms": 0.04}, "gap_eV": {"r²SCAN+rVV10": 0.84, "HSE06-D3(BJ)": 1.12}, "band_edges_from_the_vacuum_eV": {"r²SCAN+rVV10": {"highest_filled": -4.93, "lowest_empty": -4.1}, "HSE06-D3(BJ)": {"highest_filled": -5.02, "lowest_empty": -3.9}}, "dipole_e_Å": -0.37, "positions_Å": "Si24 11.51 5.77 23.34; Te39 9.37 5.77 21.91; Si55 9.63 3.73 20.37; Si59 9.63 7.80 20.37"}, {"state": "Te in the fourth atomic layer (between the dimer rows)", "formula": "Si₂₀₇Sb₁₆H₃₂Te", "forms_relaxed_by_dft": 3, "bonded_neighbours_Å": {"Te58": "Si75 2.62, Si74 2.62, Si42 2.63"}, "loewdin_charges_e": {"Te58": 0.27, "mean of all atoms": 0.04}, "gap_eV": {"r²SCAN+rVV10": 0.53, "HSE06-D3(BJ)": 0.76}, "band_edges_from_the_vacuum_eV": {"r²SCAN+rVV10": {"highest_filled": -4.59, "lowest_empty": -4.07}, "HSE06-D3(BJ)": {"highest_filled": -4.64, "lowest_empty": -3.88}}, "dipole_e_Å": -0.33, "positions_Å": "Si42 5.77 9.72 22.14; Te58 5.76 7.51 20.72; Si74 3.74 7.71 19.07; Si75 7.79 7.71 19.07"}, {"state": "Te in the fourth atomic layer (under a dimer row)", "formula": "Si₂₀₇Sb₁₆H₃₂Te", "forms_relaxed_by_dft": 3, "bonded_neighbours_Å": {"Te59": "Si43 2.61, Si39 2.61, Si75 2.70, Si76 2.70"}, "loewdin_charges_e": {"Te59": 0.33, "mean of all atoms": 0.04}, "gap_eV": {"r²SCAN+rVV10": 0.16, "HSE06-D3(BJ)": 0.26}, "band_edges_from_the_vacuum_eV": {"r²SCAN+rVV10": {"highest_filled": -3.96, "lowest_empty": -3.8}, "HSE06-D3(BJ)": {"highest_filled": -3.87, "lowest_empty": -3.61}}, "dipole_e_Å": 0.12, "positions_Å": "Si39 9.62 5.59 21.94; Si43 9.60 9.79 21.94; Te59 9.61 7.69 20.40; Si75 7.29 7.69 19.02; Si76 11.93 7.68 19.02"}, {"state": "Te in the sixth atomic layer", "formula": "Si₂₀₇Sb₁₆H₃₂Te", "forms_relaxed_by_dft": 3, "bonded_neighbours_Å": {"Te87": "Si102 2.64, Si71 2.67, Si75 2.68, Si103 2.71"}, "loewdin_charges_e": {"Te87": 0.31, "mean of all atoms": 0.04}, "gap_eV": {"r²SCAN+rVV10": 0.25, "HSE06-D3(BJ)": 0.36}, "band_edges_from_the_vacuum_eV": {"r²SCAN+rVV10": {"highest_filled": -4.21, "lowest_empty": -3.95}, "HSE06-D3(BJ)": {"highest_filled": -4.12, "lowest_empty": -3.75}}, "dipole_e_Å": -0.16, "positions_Å": "Si71 7.63 3.59 19.41; Si75 7.62 7.95 19.42; Te87 7.67 5.77 17.86; Si102 5.54 5.77 16.31; Si103 9.89 5.76 16.30"}, {"state": "Te in the ninth atomic layer", "formula": "Si₂₀₇Sb₁₆H₃₂Te", "forms_relaxed_by_dft": 3, "bonded_neighbours_Å": {"Te139": "Si122 2.65, Si151 2.66, Si155 2.66, Si123 2.72"}, "loewdin_charges_e": {"Te139": 0.31, "mean of all atoms": 0.04}, "gap_eV": {"r²SCAN+rVV10": 0.26, "HSE06-D3(BJ)": 0.37}, "band_edges_from_the_vacuum_eV": {"r²SCAN+rVV10": {"highest_filled": -4.26, "lowest_empty": -4.0}, "HSE06-D3(BJ)": {"highest_filled": -4.16, "lowest_empty": -3.79}}, "dipole_e_Å": -0.3, "positions_Å": "Si122 5.54 7.69 15.28; Si123 9.93 7.68 15.40; Te139 7.73 7.69 13.79; Si151 7.69 5.53 12.25; Si155 7.68 9.85 12.24"}]}, "notes_on_the_results": {"doubts": ["As DFT relaxed the state “Te in the third atomic layer (under a dimer row)”, Sb8–Te39, Sb11–Te39 and Si23–Te39 parted.", "The slab is bonded otherwise in the state “Te in the third atomic layer (under a dimer row)” than in “Te in the ninth atomic layer” (Si23–Te39 parted), so the energy between them includes that rebuilding.", "The slab is bonded otherwise in the state “Te in the fourth atomic layer (between the dimer rows)” than in “Te in the ninth atomic layer” (Si38–Te58 parted), so the energy between them includes that rebuilding."]}, "run_times": ["r²SCAN+rVV10 relaxation in our DFT code, with the learned potential PET-MAD choosing the steps, 23 runs (256 atoms): 334 to 1,169 s each on 16 vCPUs (AMD EPYC, Intel Xeon).", "r²SCAN+rVV10 single point in our DFT code, with a search for lower electronic states, 23 runs (256 atoms): 301 to 1,772 s each on 16 vCPUs (AMD EPYC, Intel Xeon, Intel Xeon Platinum 8488C).", "rev-vdW-DF2 single point in our DFT code, with a search for lower electronic states, 7 runs (256 atoms): 219 to 403 s each on 16 vCPUs (AMD EPYC 9755, Intel Xeon).", "RPBE single point in our DFT code, with a search for lower electronic states, 7 runs (256 atoms): 152 to 329 s each on 16 vCPUs (AMD EPYC, AMD EPYC 9755).", "HSE06-D3(BJ) single point in our DFT code, with a search for lower electronic states, 7 runs (256 atoms): 38 to 49 s each on one H100.", "r²SCAN+rVV10 single point in our DFT code, with a search for lower electronic states, 6 runs (256 atoms): 618 to 1,072 s each on 60 vCPUs (AMD EPYC).", "a run of our DFT code that needed more memory (256 atoms): 809 s on 60 vCPUs (AMD EPYC).", "r²SCAN+rVV10 single point in our DFT code, with a search for lower electronic states (256 atoms): 822 s on 32 vCPUs (AMD EPYC)."]}